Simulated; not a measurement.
{"formula": "Dy3Ga5", "space_group": "Pnma", "property": "Bader charges", "method": {"name": "r²SCAN, with Bader's analysis of the density", "program": "our DFT code", "known_error": "In our tests on ten compounds of lanthanides with 4f in the core, our DFT code's charge on the lanthanide was 0.03 to 0.08 e higher than VASP's, and no other element's differed by more."}, "notes": ["Sites are numbered by element in the order of the structure's list, and are given only where an element's atoms differ by 0.05 e or more.", "A Bader charge is not an oxidation state: in a salt it's usually smaller, and in an alloy it also counts how the atoms share the space.", "Our own script averages the atoms' charges, and gives any maximum of the density on a bond between two like atoms of a non-metal or metalloid to those atoms.", "Electrons between the atoms, as in an electride, count as an atom's unless the density has a maximum there.", "The remaining notes are on the crystal's structure and ground state.", "Dy is calculated as trivalent, with its 4f electrons held in the core, so their moment and levels are left out. Its PAW file is pslibrary's, regenerated with an added f projector that was set by agreement with VASP."], "structure": {"cell": {"a": 11.382, "b": 9.594, "c": 6.101}, "sites": [["Dy", "4c", 0.0775, 0.25, 0.1505], ["Dy", "8d", 0.1487, 0.5115, 0.6107], ["Ga", "4c", 0.005, 0.25, 0.6297], ["Ga", "4c", 0.2526, 0.25, 0.8199], ["Ga", "4c", 0.3026, 0.25, 0.4043], ["Ga", "8d", 0.0893, 0.5545, 0.1278]], "relaxed_in": "r²SCAN", "starting_structure": "a calculated one from the Materials Project"}, "values": {"mean_charges_e": {"Dy": 1.44, "Ga": -0.86}, "charges_of_unlike_sites_e": {"Ga1": -0.89, "Ga2": -0.8, "Ga3": -0.92, "Ga4": -0.85}, "mean_basin_volumes_Å3": {"Dy": 17.9, "Ga": 22.6}}, "ground_state": {"method": "r²SCAN", "program": "our DFT code", "energy_above_hull_meV_per_atom": 19, "magnetic_order_without_4f_moments": "none"}, "notes_on_the_results": {"notes": ["The remaining notes are on the crystal's structure and ground state.", "An estimate puts this formula's other structure higher. It rests on a stored DFT result in VASP's r²SCAN, shifted by a fit to the scale of our DFT code's r²SCAN. Only the shift depends on a structure that a learned potential relaxed."]}, "run_times": {"this_property": ["Our DFT code, r²SCAN single point with Bader charges (32 atoms, 144 k-points): 46 s on 16 vCPUs (AMD EPYC)."]}}